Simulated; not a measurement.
{"formula": "Zr2CoGa8", "space_group": "P4/mmm", "property": "Bader charges", "method": {"name": "r²SCAN, with Bader's analysis of the density", "program": "our DFT code", "known_error": "In our tests on over 100 crystals, our DFT code's and VASP's mean charges of an element differed by 0.01 e in the median, and by about 0.3 e at most, in perchlorates, where our DFT code's match a calculation with all the electrons."}, "notes": ["Sites are numbered by element in the order of the structure's list, and are given only where an element's atoms differ by 0.05 e or more.", "A Bader charge is not an oxidation state: in a salt it's usually smaller, and in an alloy it also counts how the atoms share the space.", "Our own script averages the atoms' charges, and gives any maximum of the density on a bond between two like atoms of a non-metal or metalloid to those atoms.", "Electrons between the atoms, as in an electride, count as an atom's unless the density has a maximum there.", "The remaining notes are on the crystal's structure and ground state.", "r²SCAN puts the magnetic metals Cr, Fe and Co too low in energy beside many of their compounds, so one that has been made can seem unstable, most of all where that element is among its competing phases."], "values": {"mean_charges_e": {"Zr": 1.32, "Co": -0.57, "Ga": -0.26}, "charges_of_unlike_sites_e": {"Ga1": -0.45, "Ga2": -0.47, "Ga3": -0.06}, "mean_basin_volumes_Å3": {"Zr": 14.7, "Co": 13.4, "Ga": 17.0}}, "structure": {"cell": {"a": 4.098, "c": 10.668}, "sites": [["Zr", "2g", 0, 0, 0.3107], ["Co", "1a", 0, 0, 0], ["Ga", "2e", 0, 0.5, 0.5], ["Ga", "2h", 0.5, 0.5, 0.3068], ["Ga", "4i", 0, 0.5, 0.12]], "relaxed_in": "r²SCAN", "starting_structure": "a calculated one from the Alexandria database"}, "ground_state": {"method": "r²SCAN", "program": "our DFT code", "energy_above_hull_meV_per_atom": 9, "magnetic_order": "none"}, "run_times": {"this_property": ["Our DFT code, r²SCAN single point with Bader charges (11 atoms, 486 k-points): 41 s on 4 vCPUs (AMD EPYC)."]}}